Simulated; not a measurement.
{"formula": "MnSnWO6", "space_group": "P-31c", "property": "orbital make-up of the electronic states", "method": {"name": "r²SCAN+U (U = 1.7 eV on Mn and 3 eV on W), with Löwdin's projections of the states", "program": "our DFT code", "known_error": "In our tests on eleven compounds of Cr to Ni, VASP's U, which acts on other orbitals than our DFT code's, gave the d states 1 to 9 points more of the valence edge, in one made the lowest empty state another band's, and moved the d states' centre up by up to 0.4 eV and the anion's p down by up to 0.6 in the five where those were compared, while another choice of orbitals often changes a share by 10 to 60% of itself."}, "notes": ["Our DFT code projects the states on free atoms' orbitals, made orthogonal by Löwdin's method, and our own script averages over energy, so counts and shares are approximate.", "A shell's centre is the mean energy of the middle 80% of its filled states, over all its element's atoms, and its marks are the means around their 10% and 90% points. Its count includes its share of the bonds, so a formally empty shell has one too.", "What a shell has below the lowest energy that is counted, as in the 2s bands of N, O and F, is left out, so its count can be short.", "Energies are from the valence-band top, and states are counted down to −12 eV, or −17 for Sn 5s. A shell may have gaps between its marks, so its centre is a mean and needn't be a level. Weight in a distant band can pull a mark far out, and the centre too.", "The U lowers the filled states of the shell that it acts on and raises the empty ones, so these figures depend on its size.", "The shares of the highest filled and the lowest empty state are means over any states that are degenerate with them. Those within 0.3 eV can differ, since a flatter band nearby can outweigh that state.", "The rest of the states lies in shells that aren't named, such as most elements' outer s, or in no orbital, as between the atoms. Most metals' empty p shells aren't projected on, so their neighbours' counts and shares take in part of that weight.", "These states are calculated without spin–orbit coupling, which would split Sn 5p and W 5d.", "The remaining notes are on the crystal's structure and ground state.", "In our tests on oxides of divalent Mn or Ni, the gap in r²SCAN with a U was mostly too narrow, by up to 1.8 eV.", "r²SCAN+U can choose the wrong magnetic order, or give one to a crystal that really has none."], "values": {"filled_shells": {"Mn 3d": {"electrons_per_atom": 5.1, "centre_eV": -2.04, "lower_mark_eV": -4.3, "upper_mark_eV": -0.3}, "Sn 5s": {"electrons_per_atom": 0.6, "centre_eV": -7.12, "lower_mark_eV": -7.6, "upper_mark_eV": -3.6}, "Sn 5p": {"electrons_per_atom": 0.8, "centre_eV": -4.94, "lower_mark_eV": -6.2, "upper_mark_eV": -2.6}, "W 5d": {"electrons_per_atom": 2.9, "centre_eV": -5.05, "lower_mark_eV": -6.6, "upper_mark_eV": -2.6}, "O 2p": {"electrons_per_atom": 5.0, "centre_eV": -3.29, "lower_mark_eV": -6.0, "upper_mark_eV": -1.3}}, "shares_within_0.3_eV_of_the_valence_band_top_percent": {"Mn 3d": 50, "O 2p": 44, "W 5d": 2, "the rest": 4}, "shares_within_0.3_eV_of_the_conduction_band_bottom_percent": {"W 5d": 58, "O 2p": 19, "Sn 5s": 13, "Mn 3d": 1, "Sn 5p": 1, "the rest": 8}, "shares_of_the_highest_filled_state_percent": {"O 2p": 48, "Mn 3d": 48, "the rest": 4}, "shares_of_the_lowest_empty_state_percent": {"W 5d": 54, "Sn 5s": 19, "O 2p": 15, "the rest": 13}}, "structure": {"cell": {"a": 5.237, "c": 9.179}, "sites": [["Mn", "2b", 0, 0, 0], ["Sn", "2c", "1/3", "2/3", 0.25], ["W", "2d", "2/3", "1/3", 0.25], ["O", "12i", 0.0192, 0.367, 0.6341]], "relaxed_in": "r²SCAN+U (U = 1.7 eV on Mn and 3 eV on W)", "starting_structure": "a calculated one from the Alexandria database"}, "ground_state": {"method": "r²SCAN+U", "program": "our DFT code", "energy_above_hull_meV_per_atom": 155, "magnetic_order": "antiferromagnetic"}, "run_times": {"this_property": ["Our DFT code, r²SCAN+U single point with density of states (18 atoms, 108 k-points, 864-point k-mesh for the density of states, spin-polarised): 39 s on 16 vCPUs (AMD EPYC)."]}}